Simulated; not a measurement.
{"formula": "Rb2KRhF6", "space_group": "Fm-3m", "property": "Seebeck coefficient against doping and temperature", "of": {"carriers": "electrons"}, "method": {"name": "Boltzmann equation at a constant relaxation time, on HSE06's bands with spin–orbit coupling, as our own script fitted them to its levels and r²SCAN's", "program": "The DFT code and BoltzTraP2 26.3.1", "known_error": "In our only tests with gaps over 1 eV in r²SCAN, on three oxides and TiCoSb, whose gaps reach 2.2 eV, it fell short of all 14 measured coefficients, typically by a third."}, "notes": ["BoltzTraP2 interpolated the bands from 29 k-points that symmetry leaves distinct, and misses further points near the edges by about 1 meV.", "Each mass is that of one parabolic band with as many electrons and the same conductivity or Seebeck coefficient.", "While one sign of carrier conducts, the coefficient depends on how the relaxation time changes with energy, and not on its length. The second set of values has scattering in proportion to the density of states, which in doped crystals missed measurements by more, nearly always falling short, and sometimes had the wrong sign.", "Doping only moves the Fermi level in the static crystal's bands, which is crude at 10²¹ per cm³. Phonon drag and polarons are left out, and whether the crystal can be so doped or so heated isn't calculated.", "The remaining notes are on the crystal's structure and ground state.", "In our tests on compounds of Rh, Ir, Pd, Pt or Au with oxygen or a halogen, the gap in r²SCAN was typically 30 to 50% narrower than HSE06's, which may itself be too wide."], "caution": "Some of these results are doubtful; see the notes after them.", "values": {"net_doping_per_cm3": [1e+18, 1e+19, 1e+20, 1e+21], "seebeck_coefficient_microvolt_per_K": {"300 K": [-721, -523, -326, -136], "600 K": [-786, -588, -389, -192], "900 K": [-815, -617, -418, -219]}, "seebeck_coefficient_with_scattering_by_density_of_states_microvolt_per_K": {"300 K": [-663, -465, -272, -102], "600 K": [-745, -547, -349, -154], "900 K": [-782, -584, -385, -186]}, "conductivity_over_relaxation_time_1e18_per_ohm_m_s": {"300 K": [0.009, 0.09, 0.89, 7.8], "600 K": [0.0058, 0.058, 0.57, 5.1], "900 K": [0.0039, 0.039, 0.38, 3.5]}, "fermi_level_above_the_conduction_band_bottom_eV": {"300 K": [-0.16, -0.1, -0.04, 0.04], "600 K": [-0.38, -0.26, -0.14, -0.01], "900 K": [-0.62, -0.44, -0.26, -0.07]}, "conductivity_mass_in_electron_masses": {"300 K": [3.1, 3.1, 3.2, 3.6], "600 K": [4.9, 4.9, 4.9, 5.5], "900 K": [7.3, 7.3, 7.4, 8.0]}, "seebeck_mass_in_electron_masses": {"300 K": [5.8, 5.8, 5.8, 5.3], "600 K": [4.8, 4.8, 4.8, 4.5], "900 K": [4.0, 4.0, 4.0, 3.8]}, "highest_power_factor_over_relaxation_time_1e10_W_per_m_K2_s": {"300 K": 16, "600 K": 19, "900 K": 17}, "doping_at_that_power_factor_per_cm3": {"300 K": 6e+20, "600 K": 1e+21, "900 K": 1e+21}, "seebeck_coefficient_at_that_power_factor_microvolt_per_K": {"300 K": -176, "600 K": -192, "900 K": -219}, "gap_of_these_bands_eV": 4.6}, "structure": {"cell": {"a": 8.902}, "sites": [["Rb", "8c", 0.25, 0.25, 0.25], ["K", "4a", 0, 0, 0], ["Rh", "4b", 0.5, 0.5, 0.5], ["F", "24e", 0.2776, 0, 0]], "relaxed_in": "r²SCAN", "starting_structure": "a measured one from the Crystallography Open Database"}, "ground_state": {"method": "r²SCAN", "program": "dft", "energy_above_hull_meV_per_atom": 0, "magnetic_order": "none"}, "notes_on_the_results": {"notes": ["The bands are r²SCAN's, corrected by a fit to HSE06's own levels at 29 k-points. Near the edges the fit misses a point that is left out of it by about 1 meV, on average.", "The bands have a gap of 4.60 eV, against a gap of 2.71 eV in r²SCAN with spin–orbit coupling.", "Within 0.3 eV of their bottom, the conduction bands have minima at X (3 valleys), at Γ (one valley, shared by 2 bands, 0.15 eV higher) and at X (3 valleys, 0.17 eV higher). Valleys with a barrier of under 15 meV between them count as one.", "The highest power factor is sought among the dopings of 10¹⁷ to 10²¹ per cm³ that give the coefficient the carriers' own sign, and leave the Fermi level within 0.5 eV of the gap. At 600 and 900 K it is still rising at one of those limits."]}, "run_times": {"this_property": ["r²SCAN+SOC single point with band energies, 2 runs (10 atoms, 4×4×4 k-mesh): 6 s (bands at 16 k-points) and 9 s (bands at 33 k-points) on 16 vCPUs (AMD EPYC).", "r²SCAN+SOC single point with band energies (10 atoms, 4×4×4 k-mesh, bands at 4 k-points): 9 s on 4 vCPUs (AMD EPYC).", "Gaussian-process model of a hybrid's correction to the bands, 3 runs: 1 s each on 4 vCPUs (Intel Xeon), summing to 3 s.", "HSE06+SOC single point with band energies, 2 runs (10 atoms, 3×3×3 k-mesh, light settings): 25 s (bands at 4 k-points) and 47 s (bands at 21 k-points) on 16 vCPUs (AMD EPYC).", "BoltzTraP2, band interpolation and Boltzmann transport (10 atoms, 5 bands, 29 irreducible k-points): 5 s on 4 vCPUs (Intel Xeon).", "BoltzTraP2, band interpolation and search for valleys (10 atoms, 5 bands, 29 irreducible k-points): 2 s on 4 vCPUs (Intel Xeon).", "Together these used 24 vCPU-minutes."]}}